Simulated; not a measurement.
{"formula": "TmCo3B2", "space_group": "P6/mmm", "property": "surface energy and work function", "of": {"face": "(1 1 -2 0)", "termination": "half a plane of Co, with TmCoB2 at 1.25 Å beneath it as cut"}, "method": {"name": "r²SCAN on a slab", "program": "our DFT code", "known_error": "In our r²SCAN tests on four faces of Fe and Ni, work functions were 0.25 to 1.0 eV too low, and Fe's mean surface energy matched measurement; other magnets' are untested."}, "notes": ["The slab was started in the crystal's magnetic order, and no other was tried at the face.", "The surface stress is rough: in our test on one face of a metal, it went from 0.8 to 1.9 N/m with the mesh and the thickness.", "The moments are sizes, for each element's outermost atoms, however deep those lie. Each is within a sphere whose radius is about 0.4 of its atom's shortest bond, so a change in that bond at the face changes the value by that alone.", "The cut leaves half of one plane on each side, and a face that ends in a whole plane can have very different values.", "The cut breaks 31.7 Tm–Co (2.89 Å), 15.8 Co–B (2.05 Å), 15.8 Co–Co (2.49 Å) and 15.8 Tm–B (2.88 Å) bonds per nm², for the two new faces together.", "The slab is bare and stoichiometric. A learned potential (PET-OMat) chose its cut and starting positions, from which r²SCAN relaxed it. A reconstruction may have been missed, and no other thickness was tried.", "The remaining notes are on the crystal's structure and ground state.", "Tm is calculated as trivalent, with its 4f electrons held in the core, so their moment and levels are left out. Its PAW file is pslibrary's, regenerated with an added f projector that was set by agreement with VASP.", "r²SCAN puts the magnetic metals Cr, Fe and Co too low in energy beside many of their compounds, so one that has been made can seem unstable, most of all where that element is among its competing phases.", "r²SCAN can give a metal moments that are too large, or that the real one lacks, and can choose the wrong order."], "structure": {"cell": {"a": 4.984, "c": 2.927}, "sites": [["Tm", "1a", 0, 0, 0], ["Co", "3g", 0.5, 0, 0.5], ["B", "2c", "1/3", "2/3", 0]], "relaxed_in": "r²SCAN", "starting_structure": "a measured one from the Crystallography Open Database", "slab": {"atoms": 60, "thickness_A": 12.5, "surface_cell": {"a": 5.85, "b": 9.11, "gamma": 71.3}}}, "values": {"surface_energy_J_per_m2": 2.81, "work_function_eV": 4.18, "tensile_surface_stress_averaged_over_directions_N_per_m": -2.8, "outer_atoms_move_out_from_slab_middle_A": {"Co": -0.1}, "moment_within_spheres_of_topmost_atoms_μB": {"Co": 1.67}, "their_moment_within_spheres_in_the_crystal_μB": {"Co": 0.46}}, "ground_state": {"method": "r²SCAN", "program": "our DFT code", "energy_above_hull_meV_per_atom": 8, "magnetic_order_without_4f_moments": "ferrimagnetic", "kind_of_order_is_decided_in_this_method": false}, "notes_on_the_results": {"notes": ["Relaxing forms new B–B bonds of 1.80 Å, and doubles the face's cell.", "Another cut of this face gives 2.9 J/m², as the mean of its two sides."]}, "run_times": {"this_property": ["The learned potential PET-OMat, first guess at the structure, which DFT may not use (6 atoms): 8 s on 4 vCPUs (Intel Xeon).", "The learned potential PET-OMat, screening and relaxations of candidate slabs, 3 runs (at most 96 atoms): from 50 s (1 face) to 3.9 min (11 faces) on 16 vCPUs (AMD EPYC), summing to 5.7 min.", "Our DFT code, r²SCAN relaxation in a fixed cell, 5 runs (spin-polarised, cell with vacuum): from 73 s (24 atoms, 64 k-points, 5 steps) to 6.0 min (60 atoms, 35 k-points, 8 steps) on 16 vCPUs (AMD EPYC), summing to 18 min.", "Our DFT code, r²SCAN single point, 10 runs (spin-polarised): from 14 s (6 atoms, 2,783 k-points) to 6.2 min (60 atoms, 60 k-points, cell with vacuum) on 16 vCPUs (AMD EPYC), summing to 22 min.", "Together these used 12 vCPU-hours.", "These runs were for 5 cuts of its faces together."]}}